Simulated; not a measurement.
{"formula": "Zr3Pt4Sb4", "space_group": "I-42m", "property": "relaxed structure and formation energy", "method": {"name": "r²SCAN", "program": "our DFT code", "known_error": "On compounds other than oxides and halides in our tests, it missed measured formation enthalpies by 0.06 eV per atom and volumes by 1.6% on average. Its competing phases and elements may have used one too. Put on one zero, their energies agreed within 0.13 meV per atom in nine of ten, but about one magnetic run in fifty ended in another state."}, "notes": ["A learned potential took the relaxation's first steps, and DFT finished it. No distortion of lower symmetry was looked for, except any that an order of spins or orbitals brings, so the crystal may be unstable against one.", "The values with spin–orbit coupling rest on a further run, with no atom moved. All the others leave it out. In our tests on six compounds, our DFT code and VASP differed by 0.01 eV per atom on average in the coupling's effect on the formation energy.", "The hull is built from a list of measured and predicted phases of these elements, in the same method. Most of those were relaxed by a learned potential and then loosely by DFT, which in a few left the potential's cell as it was.", "In our tests the cohesive energies of 22 transition metals missed by 0.4 eV per atom on average, and a compound carries its elements' errors in proportion.", "A label such as Zr1 counts that element's sites, in the structure's order.", "The formation energy is relative to ω-Zr (lower in r²SCAN than its usual form), fcc Pt and rhombohedral Sb.", "Our list of phases has no other structure of this formula, so none was compared.", "The gap in r²SCAN is typically 20 to 30% too narrow, by our tests.", "With spin–orbit coupling a gap in r²SCAN is usually too narrow, so it needn't be nearer the real one than the gap without."], "structure": {"cell": {"a": 6.381, "c": 12.537}, "sites": [["Zr", "2a", 0, 0, 0], ["Zr", "4d", 0, 0.5, 0.25], ["Pt", "8i", 0.2355, 0.2355, 0.1307], ["Sb", "4c", 0, 0.5, 0], ["Sb", "4e", 0, 0, 0.2659]], "relaxed_in": "r²SCAN", "before_relaxation": {"source": "a calculated one from the Open Quantum Materials Database", "space_group": "I-42m", "cell": {"a": 6.406, "c": 12.584}, "sites": [["Zr", "2a", 0, 0, 0], ["Zr", "4d", 0, 0.5, 0.25], ["Pt", "8i", 0.2356, 0.2356, 0.1305], ["Sb", "4c", 0, 0.5, 0], ["Sb", "4e", 0, 0, 0.2662]]}}, "values": {"formation_energy_eV_per_atom": -1.019, "energy_above_hull_meV_per_atom": 0, "cohesive_energy_eV_per_atom": 5.56, "band_gap_eV": 1.21, "gap_is_direct": false, "least_direct_gap_eV": 1.61, "density_g_per_cm3": 10.02, "volume_Å3_per_atom": 23.21, "magnetic_order": "none", "formation_energy_with_spin_orbit_eV_per_atom": -1.004, "band_gap_with_spin_orbit_eV": 1.08, "least_direct_gap_with_spin_orbit_eV": 1.47, "dimensions_of_bonding": 3, "is_polar": false, "nearest_neighbours_Å": {"Zr–Pt": 2.68, "Pt–Sb": 2.72}, "neighbours": {"Zr1": "4 Pt at 2.68 Å and 6 Sb (4 at 3.19 and 2 at 3.33 Å)", "Zr2": "4 Pt at 2.71 Å and 6 Sb (2 at 3.13 and 4 at 3.20 Å)", "Pt": "3 Zr (1 at 2.68 and 2 at 2.71 Å) and 4 Sb (2 at 2.72 and 2 at 2.79 Å)", "Sb1": "4 Pt at 2.79 Å and 4 Zr (2 at 3.13 and 2 at 3.19 Å)", "Sb2": "4 Pt at 2.72 Å and 5 Zr (4 at 3.20 and 1 at 3.33 Å)"}, "lowest_mixture_of_other_formulas": [{"formula": "Zr3Pt3Sb4", "space_group": "I-43d", "share_of_atoms": 0.795, "formation_energy_eV_per_atom": -0.906, "structure_is_from": "the Materials Project"}, {"formula": "ZrPt3", "space_group": "P6_3/mmc", "share_of_atoms": 0.136, "formation_energy_eV_per_atom": -1.119, "structure_is_from": "the Materials Project"}, {"formula": "PtSb2", "space_group": "Pa-3", "share_of_atoms": 0.068, "formation_energy_eV_per_atom": -0.53, "structure_is_from": "the Materials Project"}], "energy_above_that_mixture_meV_per_atom": -110}, "notes_on_the_results": {"notes": ["The relaxed crystal is itself among the listed phases, one from OQMD.", "No moments survive from a start with parallel spins.", "The band gap is indirect, from the zone-boundary point k = (0.5, 0.5, 0.5) to the zone-boundary point k = (0, 0, 1). The least direct gap lies at Γ. Here k is in the reciprocal axes of the conventional cell."]}, "run_times": {"relaxation_and_ground_state": ["The learned potential PET-MAD, first guess at the structure, which DFT may not use (11 atoms): 12 s on 4 vCPUs (AMD EPYC).", "Our DFT code, r²SCAN single point, 3 runs (11 atoms): from 11 s (32 k-points, spin-polarised) to 17 s (147 k-points) on 4 vCPUs (AMD EPYC), summing to 41 s.", "Our DFT code, r²SCAN relaxation (11 atoms, 32 k-points, 5 steps): 20 s on 4 vCPUs (AMD EPYC).", "Our DFT code, r²SCAN single point with band energies, 2 runs (11 atoms, 36 k-points): 22 s (bands at 40 k-points) and 31 s (bands at 25 k-points) on 4 vCPUs (AMD EPYC).", "Our DFT code, r²SCAN+SOC single point with band energies, 2 runs (11 atoms, 3×3×3 k-mesh): 14 s (bands at 10 k-points) and 15 s (with a search for the band edges over many further k-points) on 16 vCPUs (AMD EPYC).", "Together these used 16 vCPU-minutes."]}}